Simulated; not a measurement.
{"formula": "CsGdHgTe3", "space_group": "Cmcm", "property": "Bader charges", "method": {"name": "r²SCAN+rVV10, with Bader's analysis of the density", "program": "our DFT code", "known_error": "In our tests on over 100 crystals, our DFT code's and VASP's mean charges of an element differed by 0.01 e in the median, and by about 0.3 e at most, in perchlorates, where our DFT code's match a calculation with all the electrons."}, "notes": ["Sites are numbered by element in the order of the structure's list, and are given only where an element's atoms differ by 0.05 e or more.", "A Bader charge is not an oxidation state: in a salt it's usually smaller, and in an alloy it also counts how the atoms share the space.", "Our own script averages the atoms' charges, and gives any maximum of the density on a bond between two like atoms of a non-metal or metalloid to those atoms.", "The values leave out spin–orbit coupling.", "The remaining notes are on the crystal's structure and ground state.", "The gap in r²SCAN+rVV10 is typically 20 to 30% too narrow, by our tests.", "With spin–orbit coupling a gap in r²SCAN+rVV10 is usually too narrow, so it needn't be nearer the real one than the gap without.", "r²SCAN+rVV10 can choose the wrong magnetic order, or give one to a crystal that really has none."], "caution": "The crystal's structure or ground state is in some doubt; see the notes after the results.", "structure": {"cell": {"a": 4.509, "b": 16.68, "c": 11.799}, "sites": [["Cs", "4c", 0, 0.25, 0.25], ["Gd", "4a", 0, 0, 0], ["Hg", "4c", 0, 0.5445, 0.25], ["Te", "4c", 0, 0.9351, 0.25], ["Te", "8f", 0, 0.3731, 0.5444]], "relaxed_in": "r²SCAN+rVV10", "starting_structure": "a calculated one, made by putting other elements into a structure from the Materials Project or the Crystallography Open Database and relaxing it with the learned potential PET-OMat"}, "values": {"mean_charges_e": {"Cs": 0.78, "Gd": 1.77, "Hg": 0.02, "Te": -0.86}, "charges_of_unlike_sites_e": {"Te1": -0.79, "Te2": -0.89}, "mean_basin_volumes_Å3": {"Cs": 38.9, "Gd": 18.9, "Hg": 26.7, "Te": 45.8}}, "ground_state": {"method": "r²SCAN+rVV10", "program": "our DFT code", "energy_above_hull_meV_per_atom": 0, "magnetic_order": "antiferromagnetic"}, "notes_on_the_results": {"notes": ["The remaining notes are on the crystal's structure and ground state.", "The ground state's band edges weren't searched for again with spin–orbit coupling, so its gap with that may be too wide."]}, "run_times": {"this_property": ["Our DFT code, r²SCAN+rVV10 single point with Bader charges (24 atoms, 72 k-points, spin-polarised): 3.0 min on 16 vCPUs (AMD EPYC)."]}}